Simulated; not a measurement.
{"formula": "Na3Cr3TiO8", "space_group": "R-3m", "property": "magnetic ordering temperature, exchange couplings and magnons", "method": {"name": "r²SCAN+U (U = 1 eV on Cr and 1.4 eV on Ti) fit to collinear orders' energies, with a classical Monte Carlo", "program": "The DFT code and UppASD 6.0.2", "known_error": "On oxides and fluorides with a U it was mostly too low, and came within a quarter of the measured ordering temperature for 7 of 9 in our first test but only 1 of 11 in a second, where it gave 0.1 to 2 times the measured one, and it was far too high for a ferromagnetic iodide."}, "notes": ["These values belong to the calculated collinear order, which may well not be the real one, and another order would have others.", "The couplings are from the energies of collinear orders, with the relaxed crystal held. 14 runs were made, in cells of up to 30 atoms. The k-meshes have 30 to 64 points. The order's distortion, which is averaged out of the structure, is left out of these runs too. It lowers the calculated order, so the model can understate that order's stability and its ordering temperature.", "The model leaves out anisotropy, which can hold a collinear order against a small gain.", "The Curie–Weiss temperature is much rougher than an ordering temperature, and can have the wrong sign where couplings compete.", "A coupling's neighbours are the number of such pairs that an atom of its first site has, on average.", "With the same couplings, quantum spins S would have mean-field and Curie–Weiss temperatures (S + 1)/S times as large as these classical ones.", "With a U the couplings and magnons may still be too strong. Classical spins order too low, which can hide that in the temperature.", "The remaining notes are on the crystal's structure and ground state.", "In our tests on oxides, the gap in r²SCAN with a U missed measured ones by 0.5 eV on average, and was about as often too wide as too narrow.", "r²SCAN+U can choose the wrong magnetic order, or give one to a crystal that really has none."], "caution": "Some of these results are doubtful; see the notes after them.", "values": {"neel_temperature_K": null, "mean_field_temperature_K": null, "curie_weiss_temperature_K": -98, "model_keeps_the_order": false, "magnon_bandwidth_meV": null, "mean_spins_with_what_they_induce_μB": {"Cr": 3.0}, "chief_couplings": [{"pair": "Cr–Cr", "distance_Å": 2.96, "neighbours": 4, "spins": "67% opposed", "J_meV": -5.77}, {"pair": "Cr–Cr", "distance_Å": 5.12, "neighbours": 4, "spins": "33% opposed", "J_meV": 0.14}, {"pair": "Cr–Cr", "distance_Å": 5.68, "neighbours": 4, "spins": "33% opposed", "J_meV": 0.01}, {"pair": "Cr–Cr", "distance_Å": 5.91, "neighbours": 2, "spins": "67% opposed", "J_meV": -0.74}, {"pair": "Cr–Cr", "distance_Å": 5.91, "neighbours": 4, "spins": "67% opposed", "J_meV": -0.32}, {"pair": "Cr–Cr", "distance_Å": 6.4, "neighbours": 2, "spins": "67% opposed", "J_meV": -0.03}, {"pair": "Cr–Cr", "distance_Å": 6.4, "neighbours": 4, "spins": "67% opposed", "J_meV": -0.02}]}, "structure": {"cell": {"a": 5.914, "c": 16.247}, "sites": [["Na", "9d", 0.5, 0, 0.5], ["Cr", "9e", 0.5, 0, 0], ["Ti", "3a", 0, 0, 0], ["O", "6c", 0, 0, 0.2682], ["O", "18h", 0.1629, 0.8371, 0.0639]], "relaxed_in": "r²SCAN+U (U = 1 eV on Cr and 1.4 eV on Ti)", "starting_structure": "a calculated one, made by putting other elements into a structure from the Materials Project or the Crystallography Open Database and relaxing it with the learned potential PET-OMat"}, "ground_state": {"method": "r²SCAN+U", "program": "dft", "energy_above_hull_meV_per_atom": 12, "magnetic_order": "antiferromagnetic"}, "notes_on_the_results": {"notes": ["They are fitted to E = −Σ J e·e over pairs of unit vectors, so a positive J favours parallel spins. There are 7 couplings, out to 6.4 Å, which take in those of longer bonds. The fit misses the energies by 0.01 meV per spin, where those energies span 17 meV per spin.", "All of one atom's couplings add up to: Cr +8.87 meV. In such a sum each counts as positive where it favours this order. In the model, parallel spins lie 17 meV per spin above this order, with the structure held.", "Cooled in UppASD, the model ends in a spiral or canted state, 2.3 meV per spin below this order. That gain is 34.2% of the cooled state's energy. In that state the Cr–Cr pairs at 2.96 Å that are parallel in this order have a mean cosine of −0.50, and the Cr–Cr pairs at 2.96 Å that are opposed in this order have a mean cosine of −0.50.", "In a classical Monte Carlo (UppASD) the cooled state orders at 7.3 K, against 52 K in mean field. Since that state isn't the collinear order that was calculated, neither of its temperatures is given as a value. In one direction its order has next to no stiffness, since its layers or chains are hardly coupled or since couplings cancel, and a lone layer or chain of such spins never quite orders. So the Monte Carlo's figure is only an estimate: the temperature at which the order spreads across the finite sample that was simulated, or across one of its layers. Whether and where the real crystal orders would depend on its anisotropy and on quantum fluctuations, which are left out.", "The remaining notes are on the crystal's structure and ground state.", "In its magnetic order, a distortion shifts atoms by up to 0.02 Å, which is averaged out in the structure that is given."]}, "run_times": {"this_property": ["r²SCAN+U single point, 10 runs (30 atoms, spin-polarised): from 11 s (30 k-points) to 25 s (36 k-points) on 16 vCPUs (Intel Xeon), summing to 2.7 min.", "r²SCAN+U single point, 4 runs (spin-polarised): from 7 s (15 atoms, 4×4×4 k-mesh) to 38 s (30 atoms, 32 k-points) on 4 vCPUs, summing to 82 s.", "UppASD, classical Heisenberg Monte Carlo temperature scan with the model's ground state (6 spins and 72 couplings per cell, supercells of some thousands of spins): 70 s on 16 vCPUs (AMD EPYC).", "Together these used 67 vCPU-minutes."]}}